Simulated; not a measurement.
{"formula": "Be2Si2AsP3", "space_group": "C2", "property": "point defect", "of": {"defect": "Li on Be's site"}, "method": {"name": "r²SCAN supercell at one k-point, searched from several starting structures in PBEsol, corrected for its size, and set against HSE06's band edges", "program": "VASP 6.6.1, with our DFT code for the band edges and the permittivity, and pydefect 0.10.1 for the correction", "known_error": "Twenty-four acceptors' levels were 0.26 eV from measured ones on average, and mostly too deep; formation energies were 0.5 eV off for Schottky and Frenkel pairs, nearly all in halides, and a like calculation of neutral oxygen vacancies was 0.8 eV off."}, "notes": ["Charges from +1 to −1 were calculated, in a supercell of 48 atoms whose images lie 9.7 Å apart. There, at one mean-value k-point, away from Γ, VASP relaxed eight defect structures with PBEsol, and then, with r²SCAN, the best at each charge that the defect held. A relaxation stops, often at its first step in the second functional, once it is predicted to gain under 4 meV more in the first or 8 meV in the second, and that gain is counted. One that runs out of steps may have up to 50 meV left. The size correction (after Kumagai and Oba) uses a static permittivity of 9.9 to 10.3 by axis.", "Only the nearest neighbours are listed, so longer bonds may be left out.", "The remaining notes are on the crystal's structure and ground state.", "The gap in r²SCAN is typically 20 to 30% too narrow, by our tests."], "structure": {"cell": {"a": 11.519, "b": 5.168, "c": 5.174, "beta": 116.53}, "sites": [["Be", "4c", 0.128, 0, 0.8702], ["Si", "4c", 0.1268, 0.4867, 0.3824], ["As", "2a", 0, 0.761, 0], ["P", "2b", 0, 0.2283, 0.5], ["P", "4c", 0.25, 0.2424, 0.2379]], "relaxed_in": "r²SCAN", "starting_structure": "a calculated one from the Open Quantum Materials Database"}, "values": {"host_band_gap_eV": 1.68, "stable_charges": [0, -1], "transition_levels": [{"charges": "0/-1", "above_valence_band_eV": 0.06, "below_conduction_band_eV": 1.62, "kind": "shallow acceptor"}], "formation_energy_with_fermi_level_at_valence_band_top_eV": {"0": 1.94, "-1": 2.0}, "formation_energy_with_fermi_level_in_mid_gap_eV": 1.16, "growth_for_these_energies": {"favours_the_defect": "most", "chemical_potentials_from_elements_at_0_K_eV": {"Li": -1.17, "Be": -0.82}, "in_equilibrium_with": ["solid BeSiAs₂ from the Materials Project", "solid SiAs (structure by analogy)", "solid Li₃Si₃As₇ (structure by analogy)", "solid Li₂SiAs₂ from our own calculations"]}}, "ground_state": {"method": "r²SCAN", "program": "our DFT code", "energy_above_hull_meV_per_atom": 4, "magnetic_order": "none"}, "notes_on_the_results": {"notes": ["Aligned by the mean electrostatic potential, HSE06's valence-band top lies 0.31 eV below r²SCAN's, and its conduction-band bottom 0.08 eV above r²SCAN's, whose gap is 1.29 eV with the supercell's settings. Unless it is said below, a deep level stays put while those edges move, so its depth changes by that edge's shift.", "The level (0/−1) is shallow: no deeper state of its hole was found by a search that began in PBEsol, and a hydrogen-like model with a calculated band mass of 0.45 free-electron masses binds it by roughly 0.061 eV.", "At a charge of −1, it has 3 P at 2.31 Å and 1 As at 2.37 Å, where Be had 3 P at 2.18 Å and 1 As at 2.24 Å.", "These energies put the crystal 4 meV per atom above its competing phases of other formulas, which is within the functional's error, so it is taken as level with them, which narrows the chemical potentials' range or fixes them."]}, "run_times": {"this_property": ["Our DFT code, r²SCAN single point (8 atoms, 75 k-points): 9 s on 4 vCPUs (AMD EPYC).", "Our DFT code, HSE06 single point with band energies (8 atoms, 128 k-points, bands at 1 k-point): 62 s on 16 vCPUs (AMD EPYC).", "Our DFT code, r²SCAN single point with band energies (8 atoms, 128 k-points, bands at 4 k-points): 11 s on 4 vCPUs (AMD EPYC).", "Our DFT code, r²SCAN DFPT Γ-point phonons, permittivity and Born charges with their ground state (8 atoms, 144 k-points, 9×9×9 k-mesh for the density and further k-points of its own for the field's response): 47 s on 16 vCPUs (AMD EPYC).", "pydefect, finite-size charge corrections, 7 runs: 2 to 3 s each on 4 vCPUs (AMD EPYC), summing to 15 s.", "Its runs, timed or not, include those on the perfect crystal, and any on an element, but not those behind its hull of competing phases."]}}